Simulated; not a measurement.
{"formula": "Ni3P2S8", "space_group": "P-3m1", "property": "relaxed structure and formation energy", "method": {"name": "r²SCAN+rVV10", "program": "dft", "known_error": "On layered crystals in our tests, it missed measured formation enthalpies by 0.08 eV per atom and volumes by 1.9% on average. Its competing phases and elements may have used any of our builds. Put on one zero, their energies agreed within 0.13 meV per atom in nine of ten, but about one magnetic run in fifty ended in another state."}, "notes": ["A learned potential took the relaxation's first steps, and DFT finished it. No distortion of lower symmetry was looked for, except any that an order of spins or orbitals brings, so the crystal may be unstable against one.", "The hull is built from a list of measured and predicted phases of these elements, in the same method. Most of those were relaxed by a learned potential and then loosely by DFT, which in a few left the potential's cell as it was.", "In our tests the cohesive energies of 22 transition metals missed by 0.4 eV per atom on average, and a compound carries its elements' errors in proportion.", "A label such as S1 counts that element's sites, in the structure's order.", "Our list of phases has no other structure of this formula, so none was compared."], "caution": "Some of these results are doubtful; see the notes after them.", "structure": {"cell": {"a": 6.743, "c": 6.861}, "sites": [["Ni", "3e", 0.5, 0, 0], ["P", "2d", "1/3", "2/3", 0.3335], ["S", "2d", "1/3", "2/3", 0.6132], ["S", "6i", 0.1801, 0.8199, 0.1718]], "relaxed_in": "r²SCAN+rVV10", "before_relaxation": {"source": "a calculated one from the Open Quantum Materials Database", "space_group": "P-3m1", "cell": {"a": 6.824, "c": 7.081}, "sites": [["Ni", "3e", 0.5, 0, 0], ["P", "2d", "1/3", "2/3", 0.326], ["S", "2d", "1/3", "2/3", 0.5973], ["S", "6i", 0.1816, 0.8184, 0.1662]]}}, "values": {"formation_energy_eV_per_atom": -0.356, "energy_above_hull_meV_per_atom": 79, "cohesive_energy_eV_per_atom": 3.93, "band_gap_eV": 1.09, "gap_is_direct": false, "least_direct_gap_eV": 1.19, "density_g_per_cm3": 3.04, "volume_Å3_per_atom": 20.78, "magnetic_order": "none", "dimensions_of_bonding": 2, "is_polar": false, "nearest_neighbours_Å": {"P–S": 1.92, "Ni–S": 2.21}, "neighbours": {"Ni": "4 S at 2.21 Å [NiS₄ square]", "P": "4 S (1 at 1.92 and 3 at 2.11 Å)", "S1": "1 P at 1.92 Å", "S2": "1 P at 2.11 Å and 2 Ni at 2.21 Å"}, "shortest_distances_of_other_pairs_Å": {"Ni–Ni": 3.37}, "lowest_mixture_of_other_formulas": [{"formula": "NiPS3", "space_group": "C2/m", "share_of_atoms": 0.769, "formation_energy_eV_per_atom": -0.428, "structure_is_from": "the Materials Project"}, {"formula": "NiS2", "space_group": "Pa-3", "share_of_atoms": 0.231, "formation_energy_eV_per_atom": -0.46, "structure_is_from": "the Materials Project"}], "energy_above_that_mixture_meV_per_atom": 79}, "notes_on_the_results": {"notes": ["Through its 4 S, Ni shares edges with 2 P, and corners with 4 Ni (Ni–S–Ni 99°). Through its 4 S, P shares edges with 3 Ni.", "The strongest bonds, judged by their lengths, form layers, and the shortest contact between those is Ni–S at 3.29 Å.", "The formation energy is relative to ferromagnetic fcc Ni, black P (measured enthalpies usually start from red P or else from white P, which lies higher) and orthorhombic S₈.", "No moments survive from a start with parallel spins.", "The band gap is indirect, from A to K. The least direct gap lies at K.", "At its size, the gap in r²SCAN+rVV10 is typically 20 to 40% too narrow, by our tests, and can be under half the real one."]}, "run_times": {"relaxation_and_ground_state": ["The learned potential PET-OMat, first guess at the structure, which DFT may not use (13 atoms): 10 s on 4 vCPUs (AMD EPYC).", "r²SCAN+rVV10 single point (13 atoms, 48 k-points, spin-polarised): 13 s on 4 vCPUs (AMD EPYC).", "r²SCAN+rVV10 relaxation (13 atoms, 48 k-points, 7 steps): 18 s on 4 vCPUs (AMD EPYC).", "r²SCAN+rVV10 relaxation (13 atoms, 144 k-points, 2 steps): 7 s on 16 vCPUs (AMD EPYC).", "r²SCAN+rVV10 single point with band energies (13 atoms, 48 k-points, bands at 40 k-points): 7 s on 16 vCPUs (AMD EPYC).", "r²SCAN+rVV10 single point with band energies (13 atoms, 48 k-points, bands at 19 k-points): 11 s on 4 vCPUs (AMD EPYC).", "Together these used 7.2 vCPU-minutes."]}}